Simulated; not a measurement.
{"formula": "LuMoO4Br", "space_group": "P-1", "property": "electronic permittivity and Born charges", "method": {"name": "HSE06 perturbation theory, with the ions held, on the structure from r²SCAN", "program": "dft", "known_error": "In our tests of HSE06 on 19 crystals without moments, the electronic permittivity was typically 2% from the measured one, and at worst 35% too low."}, "notes": ["The indices and the reflectance, at normal incidence, hold well below the gap and above the vibrations, and the polarisability is by Clausius and Mossotti's relation. A single permittivity is a mean over directions, and the single index and the reflectance follow from the mean electronic permittivity. The principal indices are listed lowest first, and the birefringence is their spread.", "Tensors have x along a and y in the plane of a and b, and a Born tensor is that of the atom at its site's listed position, with a row for each direction of the field. An element's sites are numbered in the structure's order.", "The structure's stability wasn't tested in HSE06.", "The remaining notes are on the crystal's structure and ground state.", "The gap in r²SCAN is typically 20 to 30% too narrow, by our tests."], "structure": {"cell": {"a": 6.898, "b": 7.149, "c": 10.682, "alpha": 102.41, "beta": 108.07, "gamma": 95.56}, "sites": [["Lu", "2i", 0.1231, 0.3335, 0.2339], ["Lu", "2i", 0.1693, 0.0949, 0.7308], ["Mo", "2i", 0.2249, 0.8171, 0.1342], ["Mo", "2i", 0.2713, 0.582, 0.6269], ["O", "2i", 0.0893, 0.0093, 0.1859], ["O", "2i", 0.1546, 0.625, 0.1992], ["O", "2i", 0.1569, 0.7754, 0.7043], ["O", "2i", 0.1517, 0.7365, 0.9571], ["O", "2i", 0.1669, 0.5006, 0.4477], ["O", "2i", 0.2295, 0.3877, 0.6969], ["O", "2i", 0.4622, 0.3468, 0.331], ["O", "2i", 0.4932, 0.8952, 0.204], ["Br", "2i", 0.2345, 0.9881, 0.4776], ["Br", "2i", 0.3132, 0.2782, 0.0148]], "relaxed_in": "r²SCAN", "starting_structure": "a calculated one from the Materials Project"}, "values": {"electronic_permittivity": 3.68, "refractive_index": 1.92, "principal_refractive_indices": [1.873, 1.919, 1.96], "birefringence": 0.087, "reflectance_below_the_gap": 0.099, "electronic_polarisability_Å3_per_formula_unit": 13.5, "electronic_permittivity_tensor": [[3.7, 0.02, 0.05], [0.02, 3.51, 0.04], [0.05, 0.04, 3.82]], "born_charges_e": [{"site": "Lu1", "mean": 4.79, "tensor": [[4.48, 0.06, -0.04], [0.16, 4.59, 0.18], [0.01, 0.04, 5.31]]}, {"site": "Lu2", "mean": 4.35, "tensor": [[4.53, 0.03, 0.03], [0.23, 4.22, 0.2], [0.15, 0.05, 4.3]]}, {"site": "Mo1", "mean": 4.71, "tensor": [[4.93, 0.07, 0.53], [-0.06, 4.51, 0], [0.08, 0.22, 4.69]]}, {"site": "Mo2", "mean": 4.82, "tensor": [[4.78, 0.02, 0.11], [-0.01, 4.87, -0.06], [0.69, 0.08, 4.8]]}, {"site": "O1", "mean": -2.3, "tensor": [[-2.5, 0.72, 0.67], [0.94, -2.91, -0.57], [0.69, -0.46, -1.49]]}, {"site": "O2", "mean": -1.95, "tensor": [[-1.06, -0.41, 0.29], [-0.61, -3.58, 0.82], [0.28, 0.65, -1.2]]}, {"site": "O3", "mean": -2.38, "tensor": [[-2.55, 0.85, 0.8], [1.09, -3.04, -0.71], [0.8, -0.64, -1.54]]}, {"site": "O4", "mean": -1.88, "tensor": [[-1.04, -0.02, -0.55], [-0.01, -0.81, -0.14], [-0.41, -0.1, -3.77]]}, {"site": "O5", "mean": -1.98, "tensor": [[-1.12, 0.02, 0.07], [-0.07, -0.87, -0.25], [-0.11, -0.43, -3.97]]}, {"site": "O6", "mean": -1.94, "tensor": [[-0.9, -0.53, 0.16], [-0.72, -3.75, 1.0], [0.14, 0.91, -1.17]]}, {"site": "O7", "mean": -1.9, "tensor": [[-3.58, -0.41, -0.99], [-0.54, -0.85, -0.13], [-1.2, -0.13, -1.28]]}, {"site": "O8", "mean": -2.03, "tensor": [[-3.9, -0.4, -1.23], [-0.41, -0.84, -0.23], [-1.28, -0.21, -1.35]]}, {"site": "Br1", "mean": -1.15, "tensor": [[-1.08, 0.01, -0.08], [0.04, -0.81, -0.03], [-0.01, 0.09, -1.57]]}, {"site": "Br2", "mean": -1.15, "tensor": [[-0.97, -0.01, 0.23], [-0.03, -0.73, -0.08], [0.2, -0.06, -1.76]]}]}, "ground_state": {"method": "r²SCAN", "program": "dft", "energy_above_hull_meV_per_atom": 0, "magnetic_order": "none"}, "run_times": {"this_property": ["HSE06 single point (28 atoms, 12 k-points): 48 s on 16 vCPUs (Intel Xeon).", "HSE06 DFPT permittivity and Born charges with their ground state (28 atoms, 12 k-points, further k-points of its own for the field's response): 4.4 min on 32 vCPUs (Intel Xeon).", "Together these used 2.5 vCPU-hours."]}}